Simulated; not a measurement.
{"formula": "FePt3Ga", "space_group": "C2/c", "property": "Bader charges", "method": {"name": "r²SCAN, with Bader's analysis of the density", "program": "our DFT code", "known_error": "In our tests on over 100 crystals, our DFT code's and VASP's mean charges of an element differed by 0.01 e in the median, and by about 0.3 e at most, in perchlorates, where our DFT code's match a calculation with all the electrons."}, "notes": ["Sites are numbered by element in the order of the structure's list, and are given only where an element's atoms differ by 0.05 e or more.", "A Bader charge is not an oxidation state: in a salt it's usually smaller, and in an alloy it also counts how the atoms share the space.", "Our own script averages the atoms' charges, and gives any maximum of the density on a bond between two like atoms of a non-metal or metalloid to those atoms.", "Electrons between the atoms, as in an electride, count as an atom's unless the density has a maximum there.", "The values leave out spin–orbit coupling.", "The remaining notes are on the crystal's structure and ground state.", "r²SCAN puts the magnetic metals Cr, Fe and Co too low in energy beside many of their compounds, so one that has been made can seem unstable, most of all where that element is among its competing phases.", "r²SCAN can give a metal moments that are too large, or that the real one lacks, and can choose the wrong order."], "structure": {"cell": {"a": 4.495, "b": 14.828, "c": 4.495, "beta": 102.98}, "sites": [["Fe", "4e", 0, 0.1465, 0.25], ["Pt", "4e", 0, 0.5615, 0.25], ["Pt", "4e", 0, 0.7508, 0.25], ["Pt", "4e", 0, 0.9414, 0.25], ["Ga", "4e", 0, 0.3518, 0.25]], "relaxed_in": "r²SCAN", "starting_structure": "a calculated one from the Alexandria database"}, "values": {"mean_charges_e": {"Fe": 0.93, "Pt": -0.6, "Ga": 0.86}, "charges_of_unlike_sites_e": {"Pt1": -0.52, "Pt2": -0.74, "Pt3": -0.53}, "mean_basin_volumes_Å3": {"Fe": 9.7, "Pt": 17.6, "Ga": 10.4}}, "ground_state": {"method": "r²SCAN", "program": "our DFT code", "energy_above_hull_meV_per_atom": 38, "magnetic_order": "ferromagnetic"}, "run_times": {"this_property": ["Our DFT code, r²SCAN single point with Bader charges (10 atoms, 675 k-points, spin-polarised): 67 s on 16 vCPUs (AMD EPYC)."]}}